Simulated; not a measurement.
{"formula": "Sr3Zn2Ge3", "space_group": "Cmcm", "property": "orbital make-up of the electronic states", "method": {"name": "r²SCAN, with Löwdin's projections of the states", "program": "our DFT code", "known_error": "In our tests on 61 crystals, our DFT code and VASP agreed within 0.05 eV on a centre and 1 point on a share nine times in ten, but another choice of orbitals often changes a share by 10 to 60% of itself, and typically moves a centre by 0.1 eV, or by 0.3 for an early metal's d and 0.7 for a metal's p."}, "notes": ["Our DFT code projects the states on free atoms' orbitals, made orthogonal by Löwdin's method, and our own script averages over energy, so counts and shares are approximate.", "A shell's centre is the mean energy of the middle 80% of its filled states, over all its element's atoms, and its marks are the means around their 10% and 90% points. Its count includes its share of the bonds, so a formally empty shell has one too.", "In our tests against measurement (in arXiv:1505.05245 and arXiv:2007.11150), r²SCAN put the d states of Zn and Cd 1.6 to 3.2 eV too high.", "Energies are from the Fermi level, and states are counted down to −17 eV. A shell may have gaps between its marks, so its centre is a mean and needn't be a level. Weight in a distant band can pull a mark far out, and the centre too.", "Densities of states are of both spins, and are converged to about 5%, except beside narrow peaks and in dips. Those at the Fermi level are averaged over about 0.1 eV, so beside a steep edge they take in its tail.", "The rest of the states lies in shells that aren't named, such as most elements' outer s, or in no orbital, as between the atoms. Most metals' empty p shells aren't projected on, so their neighbours' counts and shares take in part of that weight.", "The empty d shell of Sr is projected on for the shares, and not for the counts.", "The d shell of Sr is wide enough to take in part of the neighbours' states, so its weight at the Fermi level can be too high."], "structure": {"cell": {"a": 4.701, "b": 10.881, "c": 15.183}, "sites": [["Sr", "4c", 0, 0.1193, 0.25], ["Sr", "8f", 0, 0.4027, 0.1087], ["Zn", "8f", 0, 0.2929, 0.5939], ["Ge", "4c", 0, 0.8145, 0.25], ["Ge", "8f", 0, 0.1125, 0.033]], "relaxed_in": "r²SCAN", "starting_structure": "a guess, made by putting other elements into a known structure and scaling its cell"}, "values": {"filled_shells": {"Zn 3d": {"electrons_per_atom": 10.0, "centre_eV": -7.86, "lower_mark_eV": -8.1, "upper_mark_eV": -7.6}, "Ge 4s": {"electrons_per_atom": 1.7, "centre_eV": -8.64, "lower_mark_eV": -10.3, "upper_mark_eV": -4.7}, "Ge 4p": {"electrons_per_atom": 3.9, "centre_eV": -2.49, "lower_mark_eV": -5.5, "upper_mark_eV": -1.1}}, "states_at_the_fermi_level_per_eV_per_atom": 0.042, "mean_states_per_eV_per_atom_in_ranges_from_the_fermi_level": {"−1.5 to 0 eV": 0.3, "−0.3 to 0 eV": 0.022, "0 to 0.3 eV": 0.18, "0 to 1.5 eV": 0.53}, "shares_at_the_fermi_level_percent": {"Sr 4d": 36, "Ge 4p": 28, "Ge 4s": 7, "Zn 3d": 1, "the rest": 29}, "states_at_the_fermi_level_per_eV_per_atom_of_its_element": {"Sr 4d": 0.04, "Zn 3d": 0.001, "Ge 4s": 0.008, "Ge 4p": 0.031}}, "ground_state": {"method": "r²SCAN", "program": "our DFT code", "energy_above_hull_meV_per_atom": 79, "magnetic_order": "none"}, "notes_on_the_results": {"notes": ["Within 1.5 eV of the Fermi level the density of states, per eV and atom and averaged over about 0.1 eV, is highest (0.94) at +0.60 eV. It stays above half of that from +0.38 to +0.93 eV. Within 1.5 eV of the Fermi level it is lowest (0.019) at −0.15 eV."]}, "run_times": {"this_property": ["Our DFT code, r²SCAN single point with density of states, 2 runs (16 atoms, 192 k-points, 1,125-point k-mesh for the density of states): 83 s to 2.1 min each on 16 vCPUs (Intel Xeon).", "Of these, the runs added for the analysis of the shells (methods run: r²SCAN) used 33 vCPU-minutes.", "Of these, the runs added for the analysis of the Fermi level (methods run: r²SCAN) used 22 vCPU-minutes.", "A calculation may also rest on runs that weren't added for it."]}}